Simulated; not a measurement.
{"step": "Al(Cp)* → Al* + (Cp)*", "abbreviations": {"Cp": "cyclopentadienyl, C5H5"}, "face": "η₂-CuAl(001)", "about": "Part of a network of reactions for the thermal atomic layer deposition of CuAl on itself. That cell is monoclinic, with β = 124.9°. In rev-vdW-DF2 it had the lowest surface energy of 43 endings of 6 low-index faces that aren't polar, each in its smallest cell, at chemical potentials midway between those of the film's equilibria with its two neighbouring solids. In rev-vdW-DF2's tests of this slab with Cl, CO and an adatom, a finer k-mesh than the energies' moved an energy of adsorption by up to 0.02 eV (1.6%), a wider cell (where the site was the same) by 0.01 eV (1.1%), and more held layers by 0.05 eV (3.6%), where the percentages are of those energies' mean size. The film is taken to be this form of the crystal, though it may grow in another, or be amorphous.", "method": "Plane-wave PAW DFT in our DFT code. rev-vdW-DF2 made the structures and vibrations, from starts that learned potentials proposed, and r²SCAN+rVV10, optB88-vdW and RPBE are single points on those structures. optB88-vdW is close kin to rev-vdW-DF2, so their agreement shows little, and RPBE has no dispersion, so it binds large fragments too weakly. A star marks what is adsorbed. Each fragment is alone in its cell on a clean face, where a film that grows is crowded and rough. Energies are electronic, with no zero-point energy unless they say so. The slab is Al60Cu55, with its lowest 80 atoms held, in a cell of 1.23 nm² by 27.5 Å, with a dipole correction. Its k-mesh is 2×2 shifted for structures and 3×3 shifted for energies, which are extrapolated from a Gaussian smearing of 0.2 eV. Each energy had a search for lower electronic states. rev-vdW-DF2's also tested for a magnet, and the other methods have spin only where it found one. Wavenumbers are with the slab held still, so by the reduced mass the stretch of a bond to one of its atoms is too low, by up to about half where that atom is much the lighter. Reactants and products are each at their lowest found, and apart, from runs that aren't among those timed here. Free molecules and solids were relaxed in rev-vdW-DF2 too, in cells and meshes of their own, and each method has one cutoff for them and the slab. Atoms count as bonded within 1.22 times the sum of their covalent radii plus 0.1 Å, and hollows of different stacking aren't told apart.", "search": "The learned potential PET-MAD began 32 scans, and refined the lowest, which it also tried at 24 other places. Another learned potential climbed from 32 copies of the lowest tops. DFT tried 4 of the lowest paths, and a lower one may exist. Moves between sites and conformers are taken to be faster than the step. One calculator jumped between all these structures, which is the likely cause of any warning on its trajectory's energy.", "known_errors": ["Against 15 barriers of small molecules on Ru, Rh, Ir and NiAl, derived from measurements (three are those of functionals that match molecular beams, one of them RPBE), the mean absolute error was 0.41 eV (46% of the mean size) in rev-vdW-DF2, 0.50 (55%) in r²SCAN+rVV10, 0.35 (39%) in optB88-vdW and 0.16 (18%) in RPBE. On average rev-vdW-DF2 put the 7 from the gas 0.56 eV (77%) too low, the 5 splittings on the surface 0.29 eV (31%) too low and the 3 recombinations 0.28 eV (22%) too high. In rev-vdW-DF2, 29 differences between them of over 0.2 eV (0.87 on average) were 58% off, and 86% had the right sign. So rev-vdW-DF2 missed our pass mark (0.2 eV and 25%, with differences under 50% off and 85% right in sign). RPBE met it. Trends between faces are barely tested. No measured case had a halogen, a precursor or a large ligand, or was on Mo or a silicide.", "In all 26 whole reactions that were checked against tabulated enthalpies (of metal halides, carbonyls and RuO₄), all four methods put the way from the gaseous precursor to the film too far uphill, by a mean 1.6 to 1.9 eV a molecule (47% to 57% of the mean size). Their spread doesn't show this error, and how it's shared among the steps is unknown.", "A random 162 steps were searched again on PET-MAD alone, about three times as hard and from another seed. In rev-vdW-DF2 its top was over 0.1 eV lower (about 14% of a typical barrier) in 24, and that much higher in 11. Only 10 of the lower ones were converged saddles that lead to the products, and those were at most 0.5 eV lower.", "As a test of the program alone, VASP made r²SCAN+rVV10 single points on the same structures for 1099 steps of smaller fragments without spin. Its barriers differed from our DFT code's by a mean 0.004 eV (0.6% of their mean size), and by at most 0.03."], "outcome": "On the lowest proposed path DFT couldn't converge this step's saddle, so the barrier is only an estimate, which may be too high or too low. The top is no stationary point: DFT relaxed it with its reacting coordinates held where PET-MAD's path was highest, and with springs on any other bond within the adsorbate that was about to part. ", "reaction_energy_eV": {"rev-vdW-DF2": -0.49, "r²SCAN+rVV10": -0.46, "optB88-vdW": -0.54, "RPBE": -0.02, "range": "0.52 eV, 138% of their mean size (0.08 eV without RPBE)", "signs": "too near zero to tell"}, "in_rev-vdW-DF2": {"apart": {"Al(Cp)*": "Al to 3 Al and 1 Cu", "Al*": "Al to 3 Al and 2 Cu", "(Cp)*": "C to 1 Al"}, "at_the_top": {"bonds_to_the_slab_Å": {"Al1–Al(s)": [2.6, 2.64, 2.69], "Al1–Cu(s)": [2.62, 2.86], "C6–Al(s)": [2.21]}, "own_bonds_Å": {"C2–C4": 1.41, "C4–C6": 1.44, "C6–C8": 1.45, "C2–C10": 1.44, "C8–C10": 1.39}, "bader_charge_e": -0.27, "bader_charges_e": {"Al1": 0.36, "C2": -0.18, "C4": -0.06, "C6": -0.43, "C8": -0.07, "C10": -0.06}, "work_function_eV": {"clean": 4.09, "with_it": 4.09}, "d_band_centre_of_the_bonded_atoms_when_clean_eV": -3.59, "largest_move_of_a_slab_atom_Å": 0.47, "structure_Å": "Al1 0.00 0.00 1.51; C2 -0.24 -2.02 3.27; H3 -0.59 -1.12 3.79; C4 -1.08 -3.00 2.72; H5 -2.17 -2.94 2.63; C6 -0.28 -4.14 2.36; H7 -0.68 -5.16 2.35; C8 1.08 -3.82 2.78; H9 1.93 -4.49 2.70; C10 1.09 -2.54 3.30; H11 1.97 -2.01 3.66; Cu(s) 0.00 0.08 -1.35; Al(s) 1.19 2.03 0.22; Cu(s) -1.09 -1.76 -0.09; Al(s) 1.41 -1.64 -0.01; Al(s) -2.17 0.54 0.19; Al(s) -0.09 -4.06 0.16"}}, "notes": ["No barrier was sought between the gas and its adsorbed state."], "run_times": ["a search for a fragment's poses with the learned potential PET-MAD (126 atoms): 1,379 s on 16 vCPUs (Intel Xeon).", "a search for a step's saddles with the learned potential PET-MAD (126 atoms): 2,823 s on 16 vCPUs (Intel Xeon).", "rev-vdW-DF2 search for a saddle and its ends in our DFT code, with the learned potential PET-MAD choosing the steps, 2 runs (126 atoms): 1,743 to 4,452 s each on 16 vCPUs (AMD EPYC, Intel Xeon).", "rev-vdW-DF2 relaxation of a slab in our DFT code (115 atoms): 109 s on 16 vCPUs (Intel Xeon).", "rev-vdW-DF2 single point on a slab in our DFT code, with a search for lower electronic states, 3 runs (115 to 126 atoms): 61 to 696 s each on 16 vCPUs (Intel Xeon).", "r²SCAN+rVV10 single point on a slab in our DFT code, with a search for lower electronic states, 2 runs (115 to 126 atoms): 171 to 239 s each on 16 vCPUs (AMD EPYC).", "optB88-vdW single point on a slab in our DFT code, with a search for lower electronic states, 2 runs (115 to 126 atoms): 147 to 266 s each on 16 vCPUs (Intel Xeon).", "RPBE single point on a slab in our DFT code, with a search for lower electronic states, 2 runs (115 to 126 atoms): 43 to 53 s each on 16 vCPUs (AMD EPYC).", "searches for saddles and their ends with a learned potential, and not DFT (126 atoms): 36 s on one shared H100.", "rev-vdW-DF2 force constants of an adsorbate by finite differences in our DFT code, 2 runs (126 atoms): 914 to 1,635 s each on 16 vCPUs (AMD EPYC, Intel Xeon)."]}